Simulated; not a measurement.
{"material": "amorphous Y₂O₃", "defect": "Sr in place of Y", "method": "These results are calculated by density functional theory, in the hybrid HSE06 unless a key names another functional. The film is modelled by 6 periodic cells, with no surface, which were chosen from 12 for a low energy and a wide gap. First the learned potential PET-MAD-S 1.6 quenched them from the melt at about 600 K/ps, with springs to keep hot anions from pairing. r²SCAN then aged each by keeping whichever of over 100 local disturbances lowered it, and r²SCAN+rVV10 relaxed it to zero stress. Plain r²SCAN then relaxed its atoms once more. Each site is a random Y atom of a cell. The film only relaxes about the defect, and isn't melted or annealed with it, so an impurity that was there during growth may be bonded otherwise. Our plane-wave PAW DFT code relaxed each charge at fixed volume and spin, first in r²SCAN (500 eV) from distorted starts and from the neighbouring charges' structures, and then in HSE06 (450 eV) from the best of those, at the k-point (¼, ¼, ¼), with Γ too for the band edges. Spin–orbit coupling and zero-point motion are left out. Charged cells have Kumagai and Oba's correction, and vertical levels that of Gake et al., both in our own code, with the film's dielectric constants from perturbation theory in r²SCAN, at Γ in one to three of its cells.", "known_error": "In our tests, mostly on vacancies, H and main-group guests in oxides and nitrides, a site's thermodynamic level in HSE06 moved by 0.05 eV in VASP at the same structures (root mean square), by 0.2 in a cell four times as large, and by 0.2 with 60% more starts, which moved a mean of six sites by 0.1. Most hardly moved, and a few by 1 eV or more. Those starts moved HSE06's vertical levels by 0.4 eV, and formation energies in both HSE06 and r²SCAN by 0.2, apart from two sites in Si₃N₄. Where we compared them, HSE06's gaps of such cells lay from about 1.5 eV under measured ones (SiO₂ and AlN) to about 1 over (Nb₂O₅), so whether a level near an edge is in a real film's gap isn't settled.", "check_against_measurements": "In HSE06, eleven vertical levels in amorphous oxides were 0.9 eV from measured absorption, photoemission and detrapping energies (root mean square), which misses our bar of 0.6, though an absorption also has the attraction that these leave out. The error in a change was 1.2 eV, against 2.1 for predicting none. HSE06's thermodynamic levels in two silicate glasses failed against redox potentials in melts: under 80% of pairs were in order, and changes were worse than predicting none. A melt compensates each charge and these cells don't, and the errors follow the defect's charge, by about 1 eV for each unit.", "definitions": "A level is the Fermi level at which two relaxed charges are equal in energy, whatever barrier lies between them. A vertical level keeps the atoms of its first charge, and has no attraction between electron and hole. Each method's edges are its own highest filled and lowest empty levels of the same cell with nothing added. They can be tail states, and they and the film's own traps can lie on the miscoordinated atoms that a fast quench leaves. U is the level at which a charge gains an electron less that at which it loses one. It is given only at sites where every carrier is on or beside the defect, and the spin on the Sr changes in both steps with no bond between anions made or broken, so its mean needn't be the difference of the mean levels. A carrier counts as spread if under about half of it lies in a sphere of 15 atoms' volume. So small a cell can't hold a shallow, hydrogen-like state. A state with no unpaired electron is spin-restricted. Each method has its own state of each charge, which is the lowest that it found, except that one with a spread carrier has to be 0.7 eV lower to count, and one with a carrier trapped elsewhere 0.5 eV. Charges that weren't tried can be lower, as the film itself can trap further carriers. A bond is any contact within 0.45 Å of the covalent radii's sum that no third atom bridges at over 80°. Formation energies have the Fermi level at the method's own valence edge, and exchange atoms with fcc Sr and hcp Y. They leave out what the glass itself gained, where undoing the defect shows a gain. If the Sr held all the change, its formal valence would be the charge plus 3. An atom's spin or share is that in its Voronoi cell.", "charges_tried": ["0", "−1"], "site": "1 of 6", "place_angstrom": [10.55, 3.02, 7.24], "bonds_of_the_Y_that_was_there_in_r2scan": "O at 2.14, O at 2.20, O at 2.22, O at 2.25, O at 2.25 Å", "the_host_cells_atoms_by_number_of_bonds_in_r2scan": {"O": {"3": 5, "4": 50, "5": 8}, "Y": {"5": 7, "6": 25, "7": 10}}, "structure_before_relaxing_made_from_the_r2scan_host": {"lattice_angstrom": [[11.447, -0.63, -0.244], [-0.638, 11.466, -0.022], [-0.244, -0.023, 11.673]], "positions_angstrom": {"O1": [-1.3, 8.05, 9.41], "O2": [4.0, 6.81, 1.07], "O3": [8.8, 2.86, 5.85], "O4": [5.78, 7.63, 10.73], "O5": [1.81, 8.59, 10.9], "O6": [0.43, 0.44, 5.36], "O7": [6.65, 5.48, 5.06], "O8": [5.07, 10.52, 9.45], "O9": [8.83, 3.55, 8.6], "O10": [-0.7, 9.16, 1.56], "O11": [3.19, 5.46, 10.07], "O12": [2.24, 10.98, 5.9], "O13": [8.28, -0.29, 6.14], "O14": [6.26, 0.09, 3.66], "O15": [3.52, 0.38, 0.17], "O16": [0.03, 3.44, 5.48], "O17": [-0.06, -0.43, 8.0], "O18": [3.64, 8.21, 5.31], "O19": [1.57, 3.21, 3.0], "O20": [1.84, 8.87, 2.62], "O21": [0.8, 0.23, 2.47], "O22": [4.72, 2.77, 2.0], "O23": [3.01, 5.08, 6.77], "O24": [7.94, 8.95, 0.89], "O25": [8.37, 0.71, 9.54], "O26": [5.53, 4.9, 7.53], "O27": [2.99, 2.26, 8.83], "O28": [9.39, 0.52, 3.33], "O29": [6.64, 1.1, 11.92], "O30": [5.51, 8.12, 3.34], "O31": [0.7, 2.22, -0.08], "O32": [1.08, 6.11, 1.84], "O33": [-0.35, 8.97, 4.67], "O34": [5.81, 2.56, 5.43], "O35": [0.27, 5.18, 10.81], "O36": [4.89, 10.85, 6.35], "O37": [9.27, 5.97, 3.02], "O38": [9.59, -0.06, 0.45], "O39": [6.35, 5.49, 1.85], "O40": [11.61, 1.63, 8.48], "O41": [9.11, 3.28, -0.02], "O42": [0.09, 5.55, 8.01], "O43": [2.23, 10.83, 8.69], "O44": [5.15, 9.82, 0.6], "O45": [5.81, 1.82, 8.56], "O46": [5.98, 4.23, 10.79], "O47": [6.59, 8.0, 6.32], "O48": [10.36, 3.0, 2.43], "O49": [-0.21, 10.53, -0.76], "O50": [1.36, 8.22, 7.58], "O51": [3.91, 5.42, 4.12], "O52": [2.92, 2.34, 5.83], "O53": [8.22, 9.22, 4.02], "O54": [7.69, 6.01, 8.68], "O55": [8.14, 9.51, 9.65], "O56": [3.49, 0.3, 3.05], "O57": [7.76, 3.11, 3.06], "O58": [9.33, 6.18, -0.13], "O59": [0.42, 6.11, 4.71], "O60": [4.09, 7.62, 8.34], "O61": [9.28, 5.51, 5.91], "O62": [2.62, 3.92, 0.46], "O63": [9.37, 8.07, 6.42], "Y64": [1.16, 10.48, 4.11], "Y65": [1.22, 10.2, 0.86], "Y66": [7.77, 1.39, 4.68], "Y67": [0.34, 4.14, 1.16], "Y68": [1.62, 0.89, 7.28], "Y69": [4.86, 6.48, 6.02], "Y70": [3.28, 9.46, 7.07], "Y71": [6.36, 11.52, 7.91], "Y72": [11.13, 6.74, 6.16], "Y73": [5.57, 5.92, 9.46], "Y74": [9.8, 5.29, 9.64], "Y75": [4.41, 0.82, 4.96], "Y76": [7.59, 4.46, 6.9], "Y77": [2.62, 1.95, 1.62], "Y78": [8.35, 4.93, 1.28], "Y79": [1.99, 4.41, 4.89], "Y80": [5.32, 0.27, 1.66], "Y81": [4.69, 4.58, 0.61], "Y82": [-2.12, 10.66, 2.46], "Y83": [8.75, 1.7, 1.48], "Y84": [0.02, 1.93, 3.84], "Y85": [0.39, 9.52, 9.13], "Y86": [8.13, 7.09, 4.72], "Y87": [9.85, 4.14, 4.25], "Y88": [2.1, 6.53, 0.02], "Y89": [10.53, 0.22, 10.05], "Y90": [3.43, 7.42, 3.22], "Y91": [7.4, 2.61, 10.11], "Y92": [9.57, 10.1, 5.76], "Y93": [6.12, 7.79, 1.3], "Y94": [7.08, 10.56, -0.57], "Y95": [2.21, 6.3, 8.28], "Y96": [4.32, 3.16, 7.29], "Y97": [4.16, 0.7, 9.82], "Y98": [1.54, 3.42, 10.1], "Y99": [4.05, 8.82, 10.4], "Y100": [8.08, 8.0, 8.1], "Y101": [6.09, 9.63, 4.83], "Y102": [5.78, 4.07, 3.63], "Y103": [9.33, 8.27, 11.15], "Y104": [-0.12, 7.55, 2.96], "Sr105": [10.55, 3.02, 7.24]}}, "gap_in_hse06_ev": 5.4, "gap_in_r2scan_ev": 4.39, "levels": [{"charges": "0/−1", "above_valence_edge_in_hse06_ev": 1.32, "below_conduction_edge_in_hse06_ev": 4.09, "above_valence_edge_in_r2scan_ev": 0.62, "notes_on_hse06": ["Here the spin changes on the atoms beside the Sr, and hardly on the Sr itself."]}], "vertical_levels": [{"from_charge": "0", "to_charge": "−1", "above_valence_edge_in_hse06_ev": 3.23, "below_conduction_edge_in_hse06_ev": 2.18}], "states_in_hse06": [{"charge": "0", "unpaired_electrons": 1, "carriers": "on or beside the defect", "lowest_of_the_charges_tried_at_fermi_levels": "below 1.32 eV", "formation_energy_in_r2scan_ev": 4.18, "bonds_of_the_added_Sr": "O at 2.35, O at 2.37, O at 2.40, O at 2.57, O at 2.74, O at 3.00 Å", "atoms_with_most_spin": [{"atom": "O42", "spin": 0.72, "from_the_added_atom_angstrom": 3.0, "bonds": "Y at 2.34, Y at 2.37, Y at 2.65, Sr at 3.00 Å"}, {"atom": "O35", "spin": 0.27, "from_the_added_atom_angstrom": 4.4, "bonds": "Y at 2.25, Y at 2.27, Y at 2.31, Y at 2.37 Å"}], "other_minima": [{"uncorrected_energy_over_this_in_hse06_ev": 0.26, "unpaired_electrons": 1, "carriers": "some trapped elsewhere in the film"}, {"uncorrected_energy_over_this_in_hse06_ev": 0.62, "unpaired_electrons": 1, "carriers": "some trapped elsewhere in the film"}], "unpaired_electrons_tried_in_either_method": [1], "starts": {"HSE06": 3, "r²SCAN": 12}, "largest_force_ev_per_angstrom": 0.015, "relaxed_positions_of_atoms_that_moved_over_0.15_angstrom": {"O3": [8.68, 3.08, 5.63], "O9": [8.66, 3.54, 8.62], "O11": [3.25, 5.61, 10.11], "O13": [8.54, 0.12, 6.32], "O17": [0.12, -0.72, 7.72], "O31": [0.59, 2.3, 0.06], "O33": [-0.41, 9.13, 4.58], "O40": [11.73, 1.22, 8.69], "O42": [0.38, 4.98, 8.64], "O46": [5.82, 4.14, 10.64], "O48": [10.25, 3.2, 2.46], "O57": [7.55, 2.96, 2.88], "O59": [0.53, 6.26, 4.82], "O61": [9.4, 5.71, 6.02], "O63": [9.29, 8.21, 6.33], "Y72": [11.15, 7.1, 6.04], "Y74": [9.69, 5.2, 9.7], "Y78": [8.45, 4.87, 1.44], "Y87": [10.08, 4.29, 4.46], "Y89": [10.53, 0.23, 10.3], "Y101": [5.95, 9.54, 4.74], "Sr105": [10.11, 2.16, 7.29]}}, {"charge": "−1", "unpaired_electrons": 0, "lowest_of_the_charges_tried_at_fermi_levels": "above 1.32 eV", "formation_energy_in_r2scan_ev": 4.8, "correction_included_in_hse06_ev": 0.08, "bonds_of_the_added_Sr": "O at 2.34, O at 2.38, O at 2.38, O at 2.45, O at 2.49 Å", "unpaired_electrons_tried_in_either_method": [0], "starts": {"HSE06": 1, "r²SCAN": 10}, "largest_force_ev_per_angstrom": 0.017, "relaxed_positions_of_atoms_that_moved_over_0.15_angstrom": {"O3": [8.62, 2.83, 5.8], "O4": [5.65, 7.52, 10.86], "O6": [0.44, 0.62, 5.36], "O10": [-0.69, 9.13, 1.38], "O16": [-0.05, 3.68, 5.25], "O17": [-0.02, -0.6, 7.77], "O27": [3.08, 2.34, 8.92], "O30": [5.32, 8.15, 3.32], "O33": [-0.72, 9.47, 4.16], "O40": [11.75, 1.44, 8.64], "O53": [8.01, 9.16, 3.94], "O54": [7.73, 6.13, 8.58], "O55": [7.97, 9.44, 9.58], "O59": [0.85, 6.55, 4.72], "O63": [9.51, 8.02, 6.22], "Y64": [1.13, 10.63, 4.02], "Y72": [11.19, 6.56, 6.27], "Y87": [9.57, 4.01, 4.17], "Y89": [10.56, 0.34, 10.22], "Y90": [3.28, 7.41, 3.29], "Y92": [9.61, 10.11, 5.58], "Y100": [8.21, 8.07, 7.94], "Sr105": [10.54, 2.84, 7.21]}}]}